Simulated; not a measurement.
{"formula": "CuSO4", "space_group": "Pnma", "property": "surface energy and band edges", "of": {"face": "(0 1 0)", "termination": "half a plane of Cu, with O at 0.43 Å beneath it as cut"}, "method": {"name": "r²SCAN on a slab, with HSE06 for the band edges that are marked so", "program": "dft", "known_error": "Magnets with a gap are untested, and on ten faces of other crystals ionisation energies were on average 0.8 eV too low in r²SCAN and 0.4 eV off in HSE06, and up to 1.7 and 1.1 too low."}, "notes": ["The slab was started in the crystal's magnetic order, and no other was tried at the face.", "The band edges are the crystal's own, and leave out the face's states in the gap.", "The moments are sizes, for each element's outermost atoms, however deep those lie. Each is within a sphere whose radius is about 0.4 of its atom's shortest bond, so a change in that bond at the face changes the value by that alone.", "The cut leaves half of one plane on each side, and a face that ends in a whole plane can have very different values.", "The cut breaks 14.7 Cu–O (1.91 to 2.39 Å) bonds per nm², for the two new faces together.", "The slab's atoms weren't shaken in DFT, so any distortion that orders the orbitals at the face may have been missed. In our tests with a U on six faces whose ions have a choice of orbitals, shaking lowered two surface energies, by 12 and 23%.", "The slab is bare and stoichiometric. A learned potential (PET-OMat) chose its cut and starting positions, from which r²SCAN relaxed it, with its middle held. A reconstruction may have been missed.", "The remaining notes are on the crystal's structure and ground state.", "r²SCAN can choose the wrong magnetic order, or give one to a crystal that really has none."], "caution": "Some of these results are doubtful; see the notes after them.", "structure": {"cell": {"a": 8.386, "b": 6.665, "c": 4.877}, "sites": [["Cu", "4a", 0, 0, 0], ["S", "4c", 0.1837, 0.25, 0.4471], ["O", "4c", 0.1305, 0.25, 0.7305], ["O", "4c", 0.3661, 0.25, 0.4333], ["O", "8d", 0.1334, 0.0652, 0.3059]], "relaxed_in": "r²SCAN", "starting_structure": "a measured one from the Crystallography Open Database", "slab": {"atoms": 72, "thickness_A": 20.0, "surface_cell": {"a": 4.88, "b": 8.39, "gamma": 90.0}}}, "values": {"surface_energy_J_per_m2": 0.65, "ionisation_energy_eV": 7.7, "electron_affinity_eV": 6.56, "ionisation_energy_hse06_eV": 9.14, "electron_affinity_hse06_eV": 5.32, "gap_at_face_eV": 0.43, "filled_surface_states_above_valence_top_eV": 0.18, "empty_surface_states_below_conduction_bottom_eV": 0.54, "tensile_surface_stress_averaged_over_directions_N_per_m": 0.0, "outer_atoms_move_out_from_slab_middle_A": {"Cu": -1.0}, "moment_within_spheres_of_topmost_atoms_μB": {"Cu": 0.59}, "their_moment_within_spheres_in_the_crystal_μB": {"Cu": 0.71}}, "ground_state": {"method": "r²SCAN", "program": "dft", "energy_above_hull_meV_per_atom": 0, "magnetic_order": "antiferromagnetic"}, "notes_on_the_results": {"notes": ["Relaxing moves O atoms by up to 1.8 Å, so the values are of a face that has rearranged, and may no longer end as it was cut.", "Another cut of this face gives 0.64 J/m².", "The remaining notes are on the crystal's structure and ground state.", "Without a U, the gap in r²SCAN of a compound with moments on an open d shell can be several times too narrow."]}, "run_times": {"this_property": ["The learned potential PET-OMat, first guess at the structure, which DFT may not use (24 atoms): 11 s on 4 vCPUs (Intel Xeon).", "The learned potential PET-OMat, screening and relaxations of candidate slabs, 3 runs (at most 96 atoms): from 3.8 min (1 face) to 11 min (13 faces) on 16 vCPUs, summing to 21 min.", "r²SCAN relaxation in a fixed cell, 8 runs (spin-polarised, cell with vacuum): from 56 s (48 atoms, 8 k-points, 6 steps) to 3.4 min (72 atoms, 15 k-points, 6 steps) on 16 vCPUs, summing to 16 min.", "r²SCAN single point, 16 runs (spin-polarised): from 17 s (24 atoms, 63 k-points) to 4.8 min (120 atoms, 16 k-points, cell with vacuum) on 16 vCPUs (AMD EPYC), summing to 20 min.", "r²SCAN single point with band energies, 4 runs (spin-polarised, cell with vacuum): from 2.8 min (72 atoms, 18 k-points, bands at 18 k-points) to 8.6 min (120 atoms, 16 k-points, bands at 20 k-points) on 16 vCPUs (AMD EPYC), summing to 19 min.", "r²SCAN single point with band energies (24 atoms, 32 k-points, bands at 1 k-point, spin-polarised): 30 s on 4 vCPUs (AMD EPYC).", "HSE06 single point with band energies (24 atoms, 32 k-points, bands at 2 k-points, spin-polarised): 76 s on 16 vCPUs (AMD EPYC).", "HSE06 single point, unfinished (72 atoms, 4 k-points, spin-polarised, cell with vacuum): 5.0 h on 16 vCPUs (AMD EPYC).", "HSE06 single point, 3 runs (48 atoms, 8 k-points, spin-polarised, cell with vacuum): 45 to 63 min each on 16 vCPUs (AMD EPYC), summing to 2.8 h.", "Together these used 145 vCPU-hours.", "These runs were for 4 cuts of its faces together."]}}